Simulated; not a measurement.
{"formula": "Ba(ClO4)2", "space_group": "Fddd", "property": "relaxed structure and formation energy", "method": {"name": "r²SCAN", "program": "dft", "known_error": "On oxides and halides in our tests, it missed measured formation enthalpies by 0.07 eV per atom and volumes by 1% on average. Its competing phases and elements may have used any of our builds. Put on one zero, their energies agreed within 0.13 meV per atom in nine of ten, but about one magnetic run in fifty ended in another state."}, "notes": ["A learned potential took the relaxation's first steps, and DFT finished it. No distortion of lower symmetry was looked for, except any that an order of spins or orbitals brings, so the crystal may be unstable against one.", "The hull is built from a list of measured and predicted phases of these elements, in the same method. Most of those were relaxed by a learned potential and then loosely by DFT, which in a few left the potential's cell as it was.", "A label such as O1 counts that element's sites, in the structure's order.", "The formation energy is relative to bcc Ba, Cl₂ molecules and O₂ molecules.", "The gap in r²SCAN is typically 20 to 30% too narrow, by our tests."], "structure": {"origin_choice": 2, "cell": {"a": 7.28, "b": 11.703, "c": 14.398}, "sites": [["Ba", "8a", 0.125, 0.125, 0.125], ["Cl", "16f", 0.125, 0.4283, 0.125], ["O", "32h", 0.0318, 0.2478, 0.8557], ["O", "32h", 0.0877, 0.3534, 0.2042]], "relaxed_in": "r²SCAN", "before_relaxation": {"source": "a measured one from the Crystallography Open Database", "space_group": "Fddd", "origin_choice": 2, "cell": {"a": 7.286, "b": 11.688, "c": 14.304}, "sites": [["Ba", "8a", 0.125, 0.125, 0.125], ["Cl", "16f", 0.125, 0.4288, 0.125], ["O", "32h", 0.0307, 0.2516, 0.8588], ["O", "32h", 0.0925, 0.3533, 0.2029]]}}, "values": {"formation_energy_eV_per_atom": -0.744, "energy_above_hull_meV_per_atom": 81, "cohesive_energy_eV_per_atom": 3.23, "band_gap_eV": 6.71, "gap_is_direct": true, "least_direct_gap_eV": 6.71, "density_g_per_cm3": 3.64, "volume_Å3_per_atom": 13.94, "magnetic_order": "none", "dimensions_of_bonding": 3, "is_polar": false, "nearest_neighbours_Å": {"Cl–O": 1.43, "Ba–O": 2.92}, "neighbours": {"Ba": "12 O at 2.92 Å [distorted BaO₁₂ icosahedron]", "Cl": "4 O (2 at 1.43 and 2 at 1.46 Å)", "O1": "1 Cl at 1.43 Å and 1 Ba at 2.92 Å", "O2": "1 Cl at 1.46 Å and 2 Ba at 2.92 Å"}, "lowest_mixture_of_other_formulas": [{"formula": "O2", "space_group": "C2/m", "share_of_atoms": 0.727, "formation_energy_eV_per_atom": -0.028, "structure_is_from": "the Materials Project"}, {"formula": "BaCl2", "space_group": "Fm-3m", "share_of_atoms": 0.273, "formation_energy_eV_per_atom": -2.951, "structure_is_from": "the Materials Project"}], "energy_above_that_mixture_meV_per_atom": 81}, "measured": ["Measured at 298 K: a = 7.286 Å, b = 11.688 Å and c = 14.304 Å (Lee et al., Acta Crystallographica E, 2015; COD 2240592). The relaxed volume is 0.7% larger. In the measured cell, the relaxed fractional coordinates put every atom within 0.07 Å of its measured place.", "Measured on Ba(ClO4)2 (hexagonal): density 3.681 g/cm³ (298 K).", "Measured on Ba(ClO4)2 (phase not stated): formation enthalpy -800 kJ/mol (298.15 K).", "Measured on Ba(ClO4)2 (phase not stated): formation enthalpy -191.2 kcal/mol (298 K).", "Measured on Ba(ClO4)2 (phase not stated): formation enthalpy -806.8 kJ/mol, or -0.7602 eV/atom (298.15 K).", "Measured: volume 13.84 Å³/atom (298 K, diffraction)."], "notes_on_the_results": {"notes": ["Through its 12 O, Ba shares edges with 4 Ba and 2 Cl, and corners with 8 Cl. Through its 4 O, Cl shares an edge with 1 Ba, and corners with 4 Ba.", "The BaCl₂ in the mixture lies 4 meV per atom below its usual form, which is in space group Pnma (COD 1528836).", "Learned potentials relaxed some other structures of this formula and put them higher, and DFT didn't calculate them. The nearest is in space group P2_1/c, and is estimated to lie about 80 meV per atom higher.", "The relaxed crystal is itself among the listed phases, one from the Materials Project, and the Materials Project or the COD lists a sample in its space group.", "No moments survive from a start with parallel spins.", "The band gap is direct, at Γ."]}, "run_times": {"relaxation_and_ground_state": ["The learned potential PET-MAD, first guess at the structure, which DFT may not use (22 atoms): 11 s on 4 vCPUs (Intel Xeon).", "r²SCAN single point, 2 runs (22 atoms): 19 s (135 k-points) and 20 s (32 k-points, spin-polarised) on 4 vCPUs (AMD EPYC).", "r²SCAN relaxation (22 atoms, 32 k-points, 6 steps): 11 s on 16 vCPUs (AMD EPYC).", "r²SCAN single point with band energies (22 atoms, 32 k-points, bands at 50 k-points): 10 s on 16 vCPUs (AMD EPYC).", "r²SCAN single point with band energies (22 atoms, 32 k-points, bands at 4 k-points): 11 s on 4 vCPUs (AMD EPYC).", "Together these used 9.7 vCPU-minutes."]}}